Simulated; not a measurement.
{"formula": "Al3BC3", "space_group": "P6_3cm", "property": "point defect", "of": {"defect": "Al vacancy", "site": ["Al", "6c", 0.3474, 0, 0.8894]}, "method": {"name": "HSE06 supercell at one k-point, with the atoms held where r²SCAN left them after a search in PBEsol, and corrected for its size", "program": "VASP 6.6.1, with our DFT code for the band gap and the permittivities, and pydefect 0.10.1 for the correction"}, "notes": ["At a charge of −1 or above, the vacancy's holes can bond the anions around it in many ways. So further starting structures brought those anions together, or moved one towards the empty site. The most promising new structures, if any, were also relaxed in r²SCAN, and count where it finds them clearly lower. A still lower one isn't ruled out.", "The remaining notes are on the crystal's structure and ground state.", "The gap in r²SCAN is typically 20 to 30% too narrow, by our tests."], "caution": "Some of these results are doubtful; see the notes after them.", "structure": {"cell": {"a": 5.901, "c": 15.854}, "sites": [["Al", "2a", 0, 0, 0], ["Al", "4b", "1/3", "2/3", 0.0288], ["Al", "6c", 0.3201, 0, 0.1442], ["Al", "6c", 0.3474, 0, 0.8894], ["B", "2a", 0, 0, 0.2767], ["B", "4b", "1/3", "2/3", 0.2608], ["C", "2a", 0, 0, 0.186], ["C", "2a", 0, 0, 0.3665], ["C", "4b", "1/3", "2/3", 0.1702], ["C", "4b", "1/3", "2/3", 0.3512], ["C", "6c", 0.3331, 0, 0.0169]], "relaxed_in": "r²SCAN", "starting_structure": "a calculated one from the Alexandria database"}, "values": {"host_band_gap_eV": 2.58, "stable_charges": [3, 2, -1, -2, -3], "further_charges_may_be_stable": true, "transition_levels": [{"charges": "+3/+2", "above_valence_band_eV": 0.73, "below_conduction_band_eV": 1.84}, {"charges": "+2/-1", "above_valence_band_eV": 0.81, "below_conduction_band_eV": 1.76}, {"charges": "-1/-2", "above_valence_band_eV": 0.98, "below_conduction_band_eV": 1.6}, {"charges": "-2/-3", "above_valence_band_eV": 1.37, "below_conduction_band_eV": 1.2}]}, "ground_state": {"method": "r²SCAN", "program": "our DFT code", "energy_above_hull_meV_per_atom": 0, "magnetic_order": "none"}, "notes_on_the_results": {"notes": ["Charges from +3 to −3 were calculated, in a supercell of 126 atoms whose images lie 10.2 Å apart. There, at one mean-value k-point, away from Γ, VASP relaxed 46 defect structures with PBEsol, and then, with r²SCAN, the best at each charge that the defect held. A relaxation stops, often at its first step in the second functional, once it is predicted to gain under 4 meV more in the first or 8 meV in the second, and that gain is counted. One that runs out of steps may have up to 50 meV left. The size correction (after Kumagai and Oba) uses a static permittivity of 8.8 to 16.7 by axis. Of three sites it is on the one that is lowest at a charge of −3, by 1.38 and 1.55 eV in PBEsol. Its other charges were started only there, and on another site its levels may differ. Of the four sites that Al has, only three were calculated.", "VASP then ran HSE06 on eight of the defect's structures and on the perfect cell, with the atoms held. Those are the states that were stable in r²SCAN or might become so, and the hybrid hasn't tested any other charge. The valence-band top is the perfect cell's highest level, moved by r²SCAN's step from its k-point to the true top, and the gap of 2.6 eV is HSE06's by our DFT code.", "As the Fermi level rises through the gap, the defect's charge goes from +3 to +2, then −1, then −2, then −3. (+3/+2) lies 0.73 eV above the valence-band top and 1.84 eV below the conduction-band bottom. (+2/−1) lies 0.81 eV above the valence-band top and 1.76 eV below the conduction-band bottom. It takes more than one electron at once (negative U), and there the charge +1 lies 0.56 eV higher and 0 lies 0.49 eV higher. (−1/−2) lies 0.98 eV above the valence-band top and 1.60 eV below the conduction-band bottom. (−2/−3) lies 1.37 eV above the valence-band top and 1.20 eV below the conduction-band bottom.", "Counting from the valence-band top, the study from r²SCAN's energies, in the same gap, has (+3/−1) at 0.68 eV; (−1/−2) at 1.14 eV; (−2/−3) at 1.59 eV.", "At a charge of −3, its 4 nearest C (at first 2.02 to 2.08 Å away) move about 0.15 Å outwards. At a charge of −2, with one unpaired electron and 37% of the atoms' spin on one C, its 4 nearest C (at first 2.02 to 2.08 Å away) move about 0.15 Å outwards. At a charge of −1, with two unpaired electrons and 61% of the atoms' spin on four C, its 4 nearest C (at first 2.02 to 2.08 Å away) move about 0.15 Å outwards. At a charge of +2, with one unpaired electron and 32% of the atoms' spin on one B, one C atom nearby moves 2.7 Å, into the empty site, and then has 3 C at 1.51 Å. At a charge of +3, one C atom nearby moves 2.7 Å, into the empty site, and then has 3 C at 1.51 Å.", "Each charge's spin was chosen at a k-point that splits degenerate levels, and in PBEsol unless another came close there, so a higher one may be the true one. At a charge of +2 and +3 it has in effect become C on Al's site beside a vacancy of C. No barrier to that change was calculated, so a plain vacancy may persist, with other levels. Only the nearest neighbours are listed, so longer bonds may be left out.", "The study in r²SCAN has these doubts, which the hybrid hasn't tested. With the Fermi level at the valence-band top, B on Al's site and a distant vacancy of B together cost 0.7 eV less, so there this vacancy may turn into such a pair.", "HSE06 often makes so wide a gap too narrow, by a few tenths of an eV or, in the widest, by over 2 eV, so levels may lie further from one edge or both than is given, and one just inside the true gap may be missed."], "on_the_method": {"known_error": "This sort of defect wasn't checked systematically, but donors' levels deeper than 0.1 eV were 0.3 eV from measured ones on average, and anion vacancies' 0.5 eV."}}, "run_times": {"this_property": ["Our DFT code, r²SCAN single point (42 atoms, 32 k-points): 20 s on 4 vCPUs (Intel Xeon).", "Our DFT code, HSE06 single point with band energies (42 atoms, 32 k-points, bands at 1 k-point): 2.8 min on 16 vCPUs (Intel Xeon).", "Our DFT code, r²SCAN single point with band energies (42 atoms, 50 k-points, bands at 4 k-points): 18 s on 16 vCPUs (Intel Xeon).", "Our DFT code, r²SCAN DFPT Γ-point phonons, permittivity and Born charges with their ground state (42 atoms, 50 k-points, further k-points of its own for the field's response): 4.0 min on 16 vCPUs (Intel Xeon).", "pydefect, finite-size charge corrections, 67 runs: 2 to 11 s each on 4 vCPUs, summing to 3.5 min.", "Its runs, timed or not, include those on the perfect crystal, and the semilocal search for the defect's structures."]}}